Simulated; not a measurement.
{"formula": "RbCaF3", "space_group": "Pm-3m", "property": "the elastic constants, and the bulk, shear and Young's moduli", "method": {"name": "small strains, starting from the crystal as relaxed in LAK", "program": "VASP 6.6.1", "run_in": "LAK", "as_run": ["VASP strained the relaxed crystal, in LAK."], "in_general": "The cell is strained slightly along each independent direction, its atoms are relaxed, and the elastic constants are read from the stresses, in the ground state's own method and magnetic order. The moduli are Hill's means for a dense polycrystal at 0 K. They say how a perfect crystal gives at first, and nothing of when it yields or breaks. Our DFT code, VASP or ABINIT gives the forces and stresses, and our own scripts fit the constants to them. Outside our DFT code they also relax the atoms, and they correct VASP's stress for its cutoff."}, "notes": ["VASP strained the relaxed crystal, in LAK."], "structure": {"cell": {"a": 4.442}, "sites": [["Rb", "1a", 0, 0, 0], ["Ca", "1b", 0.5, 0.5, 0.5], ["F", "3c", 0, 0.5, 0.5]], "relaxed_in": "LAK", "starting_structure": "a measured one from the Crystallography Open Database"}, "values": {"bulk_modulus_in_GPa": 60, "shear_modulus_in_GPa": 31, "Young's_modulus_in_GPa": 78}, "notes_on_the_results": {"notes": ["Elastic constants in GPa (atoms relaxed under strains of about 1%): C₁₁ = 132, C₁₂ = 23.7, C₄₄ = 20.5.", "A polycrystal, by Hill's mean: bulk modulus 59.7 GPa, shear modulus 30.6 GPa, Young's modulus 78.4 GPa, Poisson's ratio 0.28."]}, "run_times": {"this_calculation": ["The learned potential PET-OMat, finite-difference Hessian to precondition DFT's relaxation, 2 runs (5 atoms): 1 s each on 4 vCPUs (AMD EPYC).", "VASP, LAK relaxation in a fixed cell for the elastic constants, 2 runs (5 atoms, 256 k-points, 1 step): 1.7 to 2.1 min each on 4 vCPUs (AMD EPYC).", "Together these used 15 vCPU-minutes."]}}